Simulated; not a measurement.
{"formula": "CuCl", "space_group": "F-43m", "property": "relaxed structure and ground state", "method": {"name": "LAK", "program": "VASP 6.6.1", "in_general": "The crystal is relaxed with density functional theory in VASP, a plane-wave PAW code, using LAK, a meta-GGA functional, with spin. DFT starts from a learned potential's guess (PET-MAD or PET-OMat) where that lies near the starting structure, and from the starting structure too where the guess goes far. A few collinear magnetic orders are tried wherever a moment survives, and the relaxation keeps the starting symmetry unless such an order lowers it. All this is at 0 K, for perfectly ordered crystals, without zero-point energy, spin–orbit coupling, a Hubbard U or long-range dispersion forces. VASP gives the energies, forces and stresses, and our own optimiser moves the atoms and the cell, with the stress corrected for the finite cutoff."}, "structure": {"cell": {"a": 5.474}, "sites": [["Cu", "4a", 0, 0, 0], ["Cl", "4c", 0.25, 0.25, 0.25]], "relaxed_in": "LAK", "starting_structure": "a measured one from the Crystallography Open Database", "before_relaxation": {"space_group": "F-43m", "cell": {"a": 5.42}, "sites": [["Cu", "4a", 0, 0, 0], ["Cl", "4c", 0.25, 0.25, 0.25]]}}, "values": {"volume_Å3_per_atom": 20.5, "density_g_per_cm3": 4.01, "formation_energy_eV_per_atom": -0.738, "band_gap_eV": 0.97, "least_direct_gap_eV": 0.97, "magnetic_order": "none"}, "measured": ["Measured at an unlisted temperature: a = 5.420 Å (Hull and Keen, Physical Review B, 1994; COD 9013925). The relaxed volume is 3.0% larger."], "notes_on_the_results": {"notes": ["Relaxed CuCl: space group F-43m, 2 atoms in the primitive cell, 20.50 Å³ per atom, 4.01 g/cm³", "Neighbours: Cu has 4 Cl at 2.37 Å [CuCl₄ tetrahedron]. Cl has 4 Cu at 2.37 Å. The shortest Cu–Cu distance is 3.87 Å.", "Formation energy: −0.738 eV per atom, from fcc Cu (space group Fm-3m) and Cl₂ molecules.", "Magnetism: no moments. No lower state came from starting with parallel or opposed spins.", "Band gap (LAK): 0.97 eV, direct, at Γ."]}, "run_times": {"this_calculation": ["VASP, LAK single point, 5 runs: from 17 s (2 atoms, 6×6×6 k-mesh, light settings) to 49 s (4 atoms, 108 k-points, spin-polarised, light settings) on 4 vCPUs (AMD EPYC), summing to 2.5 min.", "The learned potential PET-OMat, finite-difference Hessian to precondition DFT's relaxation, 2 runs (2 atoms): 7 to 9 s each on 4 vCPUs.", "VASP, LAK relaxation, 2 runs (2 atoms, 3 steps): 42 s (5×5×5 k-mesh) and 58 s (6×6×6 k-mesh) on 4 vCPUs (AMD EPYC).", "VASP, LAK single point with band energies (2 atoms, 8×8×8 k-mesh, bands at 110 k-points): 63 s on 4 vCPUs (AMD EPYC).", "Together these used 22 vCPU-minutes."]}}